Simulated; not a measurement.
{"formula": "LaScO3", "space_group": "Pnma", "property": "a calculation that gave no result", "of": {"calculation": "band gap's change with temperature"}, "method": {"name": "the non-adiabatic theory of Allen, Heine and Cardona, with r²SCAN's electrons and harmonic phonons from displaced atoms in a supercell", "program": "VASP 6.6.1, and our DFT code for the ground state and the response to a field"}, "notes": ["The remaining notes are on the crystal's structure and ground state.", "The gap in r²SCAN is typically 20 to 30% too narrow, by our tests."], "structure": {"cell": {"a": 5.796, "b": 8.097, "c": 5.678}, "sites": [["La", "4c", 0.0438, 0.25, 0.4891], ["Sc", "4a", 0, 0, 0], ["O", "4c", 0.4679, 0.25, 0.598], ["O", "8d", 0.2042, 0.5522, 0.7043]], "relaxed_in": "r²SCAN", "starting_structure": "a measured one from the Crystallography Open Database"}, "ground_state": {"method": "r²SCAN", "program": "our DFT code", "energy_above_hull_meV_per_atom": 0, "magnetic_order": "none"}, "notes_on_the_results": {"notes": ["In VASP's runs for the vibrations, its electrons didn't reach self-consistency within our tolerance and number of steps."]}, "run_times": {"this_calculation": ["Our DFT code, r²SCAN single point, 8 runs (20 atoms): from 10 s (36 k-points) to 27 s (150 k-points) on 4 vCPUs (AMD EPYC), summing to 2.4 min.", "Our DFT code, r²SCAN DFPT permittivity and Born charges with their ground state (20 atoms, 36 k-points, further k-points of its own for the field's response): 14 s on 16 vCPUs (AMD EPYC).", "The learned potential PET-MAD, relaxation, and quasi-harmonic phonons in supercells (20-atom unit cell): 6.3 min on 4 vCPUs (AMD EPYC).", "Our DFT code, r²SCAN single point with band energies, 7 runs (20 atoms, 36 k-points, bands at 47 k-points): 8 to 12 s each on 16 vCPUs (AMD EPYC), summing to 66 s.", "The learned potential PET-OMat, relaxation, and quasi-harmonic phonons in supercells (20-atom unit cell): 4.1 min on 4 vCPUs (AMD EPYC)."]}}